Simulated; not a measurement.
{"what": "Decomposition of Al(EtCp) in the gas", "formula": "AlC7H9", "abbreviations": {"EtCp": "ethylcyclopentadienyl, C7H9"}, "about": "The first step by which one uncharged molecule falls into two, in the gas, which competes with atomic layer deposition. Routes of several steps, chains of radicals, reactions between molecules and those on surfaces weren't searched, and any of them can be far faster. The molecule is a precursor, a co-reactant or a possible by-product of a cycle that deposits a conductor, and may never have been made. Formulas show which atoms are joined, and no multiple bonds.", "method": {"program": "The DFT code, in Gaussian basis sets, with all electrons and scalar relativity (X2C), but for the values that are marked as in plane waves.", "search": "The learned potential OrbMol-v2 searched each species' shapes, conformers and spins. It also ranked the breaking of every bond outside a ring, and the usual eliminations, in which an atom or group moves through a ring of up to six to another that then leaves. It sought the saddles of up to six with low products. DFT followed the loss of each ligand from a metal, and what the potential found likeliest of the rest. Retro-ene steps, those that break two bonds of a ring, and most within one alkyl group weren't searched.", "structures": "The lowest few forms of each low spin, and the saddles, were relaxed in PBE0-D3(BJ), which also gave the harmonic vibrations. That used x2c-TZVPPall on C and H, and the energies' basis on other atoms.", "energies": "Single points on those structures, each with a search for lower electronic states, in x2c-TZVPPall (quadruple zeta from K on) with added diffuse functions, and with no counterpoise correction. Open shells are unrestricted, and so is a singlet where that lowers it. Each species has the spin that is lowest in ωB97M-V, which is the main method, and a saddle has the molecule's. ωB97M(2) is a double hybrid, which can fail badly for a partly filled d shell.", "CCSD(T)": "On restricted Hartree–Fock orbitals, in x2c-TZVPPall, plus MP2's change on going to x2c-QZVPPall with added diffuse functions. Hf to Hg instead have cc-pwCVTZ-PP and cc-pwCVQZ-PP, with core potentials. The valence is correlated, with any shells just under it. It isn't extrapolated to a complete basis.", "plane_waves": "Four functionals that are used on metals' surfaces are shown for comparison, and enter no rate. They are PAW single points on the same structures and spins, with 10 Å or more between periodic images, and cutoffs centred on 510 or 570 eV. RPBE has no dispersion, and optB88-vdW is close kin to rev-vdW-DF2, so their agreement shows little.", "thermal_terms": "An ideal gas of rigid rotors with unscaled harmonic vibrations, in one conformer. The entropy of modes under about 100 cm⁻¹ is damped by Grimme's formula. All the methods share these terms, and the spin–orbit shift.", "charges_and_bond_orders": "Intrinsic charges come from the DFT code's own form of intrinsic atomic orbitals, and bond orders are Wiberg–Mayer indices in similar orbitals.", "rates": "A channel with a saddle has transition-state theory's rate, with no tunnelling. One without is a rough ceiling, as no path was calculated: the equilibrium constant, times the rate at which its products would rejoin at every collision of hard spheres 5 Å across. That ceiling and kT/h cap every channel. A barrier to rejoining, a change of spin or the need to line up can make the real rate lower by powers of ten. Each is then slowed to 100 Pa of N2 by Lindemann and Hinshelwood's formula, with strong collisions and harmonic states. They're forward rates alone, and an error of 10 kJ/mol changes one 8-fold at 300 °C. The shared entropies' error can be tenfold too, and isn't in the spread."}, "check_against_measurements": "A check on 9 measured activation energies (of β-hydride elimination from alkyls of B, Al and Ga, and of the decay of SiH4, Si2H6 and GeH4) missed its marks, as only 5 gave a saddle in PBE0. With ωB97M-V added for such saddles, 9 of the same cases give one, and ωB97M-V is off by a mean of 10 kJ/mol (6.3%), and most on Si2H6, whose saddle lies under its products. Its changes between like molecules are 83% off, and too few are clear for a verdict. On 36 measured main-group bond enthalpies (nearly all to H, halogens or alkyls, and none of them to Ga or In), ωB97M-V is off by a mean of 10 kJ/mol (3.1%), and passes the marks that were set beforehand. Those had too few cases like this molecule's fastest channel to check it. Against 5 measured rates of silanes' and aluminium alkyls' eliminations at high pressure, the rates were off by a mean factor of 18.1 in ωB97M-V, 19.8 in PBE0-D3(BJ) and 86.0 in r²SCAN-D4. As free-energy barriers, in ωB97M-V, 8 differences between them of over 0.2 eV (0.68 on average) were 29% off, and 100% had the right sign. So ωB97M-V missed our pass mark (tenfold, with differences under 50% off and 85% right in sign). No transition metal's rate was checked, nor the slowing at low pressure.", "searched": {"starts_of_the_molecule": 36, "channels_ranked_by_the_learned_potential": 11, "saddles_sought": 2, "saddles_that_it_found": 2}, "channels": [{"reaction": "Al(EtCp) → AlH + cyclo[C(CHCH3)CHCHCHCH]", "how": "H moves from C to Al through a ring of 5 atoms, and the bond between that Al and C breaks", "products_less_the_molecule": {"enthalpy_at_298_K_kJ_per_mol": {"ωB97M-V": 294.9, "PBE0-D3(BJ)": 302.8, "r²SCAN-D4": 297.2, "ωB97M(2)": 294.4, "CCSD(T)": 278.0}, "agreement": "They agree on its sign, and span 25 kJ/mol, or 8% of ωB97M-V's.", "the_same_in_plane_waves": {"rev-vdW-DF2": 269.4, "r²SCAN+rVV10": 300.9, "optB88-vdW": 260.6, "RPBE": 248.2}, "PBE0-D3(BJ)_entropy_at_298_K_and_1_bar_J_per_mol_K": 155}, "saddle": {"notes": "It's the lowest of 16 tries with the learned potential, refined in PBE0-D3(BJ). It was followed downhill to both sides in PBE0-D3(BJ). In ωB97M-V's enthalpy it lies below the separate products.", "over_the_molecule": {"enthalpy_at_298_K_kJ_per_mol": {"ωB97M-V": 231.7, "PBE0-D3(BJ)": 208.9, "r²SCAN-D4": 187.6, "ωB97M(2)": 231.0, "CCSD(T)": 211.7}, "agreement": "They agree on its sign, and span 44 kJ/mol, or 19% of ωB97M-V's.", "the_same_in_plane_waves": {"rev-vdW-DF2": 181.4, "r²SCAN+rVV10": 187.5, "optB88-vdW": 179.5, "RPBE": 185.5}, "PBE0-D3(BJ)_entropy_at_298_K_and_1_bar_J_per_mol_K": 2}, "in_PBE0-D3(BJ)": {"imaginary_wavenumber_cm⁻¹": 104, "breaking": [{"bond": "C–H", "length_Å": 2.688, "PBE0_order": 0.03}, {"bond": "Al–C", "length_Å": 2.15, "PBE0_order": 0.56}], "forming": [{"bond": "Al–H", "length_Å": 1.606, "PBE0_order": 0.84}], "atoms_Å": "Al 0.000 0.000 0.000; C -2.680 2.170 0.686; H -3.337 1.968 -0.162; H -3.287 2.673 1.447; H -1.912 2.873 0.363; C -2.098 0.913 1.227; H -2.775 0.081 1.391; H -1.182 -0.118 -1.081; C -0.815 0.777 1.686; C -0.168 -0.493 2.086; H -0.750 -1.342 2.421; C 1.120 -0.121 2.633; H 1.775 -0.796 3.165; C 1.424 1.140 2.225; H 2.365 1.650 2.374; C 0.345 1.641 1.400; H 0.242 2.678 1.112"}}, "ceiling_on_the_forward_rate_at_300_°C": {"log10_per_s_in_100_Pa_of_N2": {"ωB97M-V": -8.8, "PBE0-D3(BJ)": -9.5, "r²SCAN-D4": -9.0, "ωB97M(2)": -8.7, "CCSD(T)": -7.2}, "in_ωB97M-V": {"at_high_pressure": {"log10_per_s": -8.8, "Arrhenius_energy_kJ_per_mol": 295, "log10_of_the_prefactor_per_s": 18.2}, "log10_of_the_share_of_10_Pa_of_this_reactant_that_this_step_alone_would_split_at_equilibrium": -7.3}}}, {"reaction": "Al(EtCp) → Al(CH3) + cyclo[C(CH2)CHCHCHCH]", "how": "C moves from C to Al through a ring of 5 atoms, and the bond between that Al and C breaks", "products_less_the_molecule": {"enthalpy_at_298_K_kJ_per_mol": {"ωB97M-V": 259.9, "PBE0-D3(BJ)": 270.1, "r²SCAN-D4": 260.4, "ωB97M(2)": 261.3, "CCSD(T)": 243.8}, "agreement": "They agree on its sign, and span 26 kJ/mol, or 10% of ωB97M-V's.", "the_same_in_plane_waves": {"rev-vdW-DF2": 241.0, "r²SCAN+rVV10": 265.0, "optB88-vdW": 232.3, "RPBE": 208.9}, "PBE0-D3(BJ)_entropy_at_298_K_and_1_bar_J_per_mol_K": 168}, "saddle": {"notes": "It's the lowest of 16 tries with the learned potential, refined in PBE0-D3(BJ). It was followed downhill to both sides in PBE0-D3(BJ).", "over_the_molecule": {"enthalpy_at_298_K_kJ_per_mol": {"ωB97M-V": 276.8, "PBE0-D3(BJ)": 256.7, "r²SCAN-D4": 234.3, "ωB97M(2)": 277.3, "CCSD(T)": 264.8}, "agreement": "They agree on its sign, and span 43 kJ/mol, or 16% of ωB97M-V's.", "the_same_in_plane_waves": {"rev-vdW-DF2": 224.0, "r²SCAN+rVV10": 234.8, "optB88-vdW": 221.4, "RPBE": 222.9}, "PBE0-D3(BJ)_entropy_at_298_K_and_1_bar_J_per_mol_K": 5}, "in_PBE0-D3(BJ)": {"imaginary_wavenumber_cm⁻¹": 382, "breaking": [{"bond": "C–C", "length_Å": 2.281, "PBE0_order": 0.34}, {"bond": "Al–C", "length_Å": 2.395, "PBE0_order": 0.3}], "forming": [{"bond": "Al–C", "length_Å": 2.222, "PBE0_order": 0.49}], "atoms_Å": "Al 0.000 0.000 0.000; C -2.117 0.357 -0.570; H -1.998 -0.098 -1.556; H -3.132 0.155 -0.236; H -2.005 1.439 -0.678; C -1.863 -0.580 1.494; H -2.410 0.258 1.903; H -2.454 -1.429 1.181; C -0.536 -0.785 1.887; C 0.305 -1.877 1.454; H -0.064 -2.812 1.056; C 1.605 -1.621 1.924; H 2.450 -2.282 1.809; C 1.643 -0.342 2.468; H 2.522 0.157 2.847; C 0.368 0.241 2.354; H 0.055 1.193 2.758"}}, "forward_rate_at_300_°C": {"log10_per_s_in_100_Pa_of_N2": {"ωB97M-V": -11.8, "PBE0-D3(BJ)": -10.0, "r²SCAN-D4": -8.0, "ωB97M(2)": -11.9, "CCSD(T)": -10.7}, "in_ωB97M-V": {"at_high_pressure": {"log10_per_s": -11.8, "Arrhenius_energy_kJ_per_mol": 282, "log10_of_the_prefactor_per_s": 13.9}, "log10_of_the_share_of_10_Pa_of_this_reactant_that_this_step_alone_would_split_at_equilibrium": -5.3}}}, {"reaction": "Al(EtCp) → Al + EtCp", "how": "a ligand leaves the metal", "products_less_the_molecule": {"enthalpy_at_298_K_kJ_per_mol": {"ωB97M-V": 393.3, "PBE0-D3(BJ)": 380.1, "r²SCAN-D4": 372.7, "ωB97M(2)": 396.4, "CCSD(T)": 380.6}, "agreement": "They agree on its sign, and span 24 kJ/mol, or 6% of ωB97M-V's.", "the_same_in_plane_waves": {"rev-vdW-DF2": 369.4, "r²SCAN+rVV10": 374.7, "optB88-vdW": 361.9, "RPBE": 341.5}, "spin–orbit_shift_within_those_kJ_per_mol (only degenerate radicals' and atoms' first-order lowering)": -0.9, "PBE0-D3(BJ)_entropy_at_298_K_and_1_bar_J_per_mol_K": 146}, "ceiling_on_the_forward_rate_at_300_°C": {"log10_per_s_in_100_Pa_of_N2": {"ωB97M-V": -18.3, "PBE0-D3(BJ)": -17.1, "r²SCAN-D4": -16.4, "ωB97M(2)": -18.6, "CCSD(T)": -17.1}, "in_ωB97M-V": {"at_high_pressure": {"log10_per_s": -18.3, "Arrhenius_energy_kJ_per_mol": 393, "log10_of_the_prefactor_per_s": 17.5}, "log10_of_the_share_of_10_Pa_of_this_reactant_that_this_step_alone_would_split_at_equilibrium": -12.1}}}], "these_channels_together": {"conditions": "10 Pa of the vapour in 100 Pa of N2. In ωB97M-V at 300 °C the fastest is Al(EtCp) → AlH + cyclo[C(CHCH3)CHCHCHCH], which has only a ceiling. It's for single molecules, with no oligomer counted.", "fastest_of_them_at_300_°C": {"ωB97M-V": "Al(EtCp) → AlH + cyclo[C(CHCH3)CHCHCHCH]", "PBE0-D3(BJ)": "Al(EtCp) → AlH + cyclo[C(CHCH3)CHCHCHCH]", "r²SCAN-D4": "Al(EtCp) → Al(CH3) + cyclo[C(CH2)CHCHCHCH]", "ωB97M(2)": "Al(EtCp) → AlH + cyclo[C(CHCH3)CHCHCHCH]", "CCSD(T)": "Al(EtCp) → AlH + cyclo[C(CHCH3)CHCHCHCH]"}, "log10_of_the_ceiling_on_the_forward_rate_per_s": {"100 °C": {"ωB97M-V": -23.2, "PBE0-D3(BJ)": -22.7, "r²SCAN-D4": -19.6, "ωB97M(2)": -23.1, "CCSD(T)": -20.8}, "200 °C": {"ωB97M-V": -14.4, "PBE0-D3(BJ)": -14.9, "r²SCAN-D4": -12.6, "ωB97M(2)": -14.4, "CCSD(T)": -12.6}, "300 °C": {"ωB97M-V": -8.8, "PBE0-D3(BJ)": -9.4, "r²SCAN-D4": -7.9, "ωB97M(2)": -8.7, "CCSD(T)": -7.2}, "400 °C": {"ωB97M-V": -4.8, "PBE0-D3(BJ)": -5.3, "r²SCAN-D4": -4.5, "ωB97M(2)": -4.7, "CCSD(T)": -3.4}}, "spread_across_methods_in_powers_of_ten": {"100 °C": 3.6, "200 °C": 2.3, "300 °C": 2.1, "400 °C": 1.9}, "°C_at_which_the_ceiling_on_the_forward_rate_reaches_0.01_per_s": {"ωB97M-V": 505, "PBE0-D3(BJ)": 510, "r²SCAN-D4": 490, "ωB97M(2)": 505, "CCSD(T)": 450}, "°C_at_which_Al(EtCp) → AlH + cyclo[C(CHCH3)CHCHCHCH]_alone_would_split_1%_of_10_Pa_of_its_reactant_at_equilibrium": {"ωB97M-V": 670, "PBE0-D3(BJ)": 695, "r²SCAN-D4": 675, "ωB97M(2)": 670, "CCSD(T)": 615}}, "species": [{"species": "Al(EtCp)", "spin_in_ωB97M-V": "singlet", "in_PBE0-D3(BJ)": {"ligands": [{"ligand": "EtCp", "count": 1, "distances_Å": {"Al–C": [2.329, 2.33, 2.331, 2.331, 2.348]}, "summed_bond_order": 1.25, "intrinsic_charge_e": -0.29}], "centre's_charge_e": {"intrinsic": 0.29, "Bader": 0.79}, "dipole_moment_D": 1.4, "highest_filled_level_eV": -5.9, "orbital_gap_eV": 5.58, "zero_point_energy_kJ_per_mol": 368.7, "entropy_at_298_K_J_per_mol_K": 364, "atoms_Å": "Al 0.000 0.000 0.000; C -3.926 2.676 0.399; H -4.827 2.798 -0.204; H -4.226 2.362 1.400; H -3.443 3.650 0.489; C -2.981 1.657 -0.230; H -3.495 0.698 -0.336; H -2.716 1.978 -1.241; C -1.737 1.470 0.577; C -1.556 0.559 1.643; H -2.282 -0.168 1.975; C -0.266 0.752 2.189; H 0.169 0.193 3.002; C 0.362 1.780 1.458; H 1.364 2.148 1.612; C -0.542 2.219 0.464; H -0.354 2.990 -0.268"}}, {"species": "Al", "spin_in_ωB97M-V": "doublet"}, {"species": "EtCp", "spin_in_ωB97M-V": "doublet", "in_PBE0-D3(BJ)": {"bond_lengths_Å": {"C–H": [1.08, 1.09, 1.1], "C–C": [1.35, 1.39, 1.4, 1.46, 1.48, 1.52]}, "atoms_Å": "C 0.000 0.000 0.000; H -0.843 0.594 -0.357; H 0.036 -0.917 -0.590; H 0.913 0.562 -0.199; C -0.134 -0.306 1.480; H -0.119 0.625 2.061; H 0.746 -0.861 1.832; C -1.345 -1.070 1.862; C -1.663 -1.466 3.232; H -1.051 -1.243 4.094; C -2.834 -2.144 3.212; H -3.352 -2.575 4.056; C -3.292 -2.197 1.829; H -4.203 -2.675 1.494; C -2.373 -1.539 1.029; H -2.433 -1.409 -0.040"}}, {"species": "AlH", "spin_in_ωB97M-V": "singlet", "in_PBE0-D3(BJ)": {"ligands": [{"ligand": "H", "count": 1, "distances_Å": {"Al–H": [1.665]}, "summed_bond_order": 0.94, "intrinsic_charge_e": -0.26}], "centre's_charge_e": {"intrinsic": 0.26, "Bader": 0.78}, "atoms_Å": "Al 0.000 0.000 0.000; H 0.126 -0.850 1.426"}}, {"species": "cyclo[C(CHCH3)CHCHCHCH]", "spin_in_ωB97M-V": "singlet", "in_PBE0-D3(BJ)": {"bond_lengths_Å": {"C–H": [1.08, 1.09], "C–C": [1.34, 1.35, 1.46, 1.48]}, "atoms_Å": "C 0.000 0.000 0.000; H 0.924 0.584 -0.052; H 0.003 -0.569 0.928; H -0.818 0.726 0.040; C -0.133 -0.866 -1.195; H -0.143 -0.359 -2.157; C -0.243 -2.204 -1.204; C -0.375 -3.030 -2.403; H -0.398 -2.643 -3.411; C -0.459 -4.318 -2.015; H -0.565 -5.178 -2.662; C -0.385 -4.376 -0.557; H -0.427 -5.286 0.025; C -0.256 -3.124 -0.069; H -0.177 -2.843 0.970"}}, {"species": "Al(CH3)", "spin_in_ωB97M-V": "singlet", "in_PBE0-D3(BJ)": {"ligands": [{"ligand": "CH3", "count": 1, "distances_Å": {"Al–C": [1.987]}, "summed_bond_order": 0.87, "intrinsic_charge_e": -0.43}], "centre's_charge_e": {"intrinsic": 0.43, "Bader": 0.8}, "atoms_Å": "Al 0.000 0.000 0.000; C 0.230 0.130 -1.970; H 0.408 -0.853 -2.424; H -0.657 0.555 -2.455; H 1.081 0.768 -2.239"}}, {"species": "cyclo[C(CH2)CHCHCHCH]", "spin_in_ωB97M-V": "singlet", "in_PBE0-D3(BJ)": {"bond_lengths_Å": {"C–H": [1.08], "C–C": [1.34, 1.35, 1.47]}, "atoms_Å": "C 0.000 0.000 0.000; H 0.631 -0.708 0.524; H 0.177 0.136 -1.060; C -0.958 0.679 0.636; C -1.875 1.660 0.051; H -1.878 1.952 -0.988; C -2.681 2.106 1.033; H -3.470 2.838 0.933; C -2.323 1.437 2.288; H -2.811 1.609 3.237; C -1.302 0.590 2.058; H -0.804 -0.052 2.769"}}], "relaxed_again_in_plane_waves": {"method": "From the same search, relaxed in rev-vdW-DF2 with the spin held, and with vibrations by finite differences. Its entropy is harmonic, at 1 bar, with softer modes raised to 50 cm⁻¹.", "species": [{"species": "Al(EtCp)", "in_rev-vdW-DF2": {"spin": "singlet", "entropy_at_298_K_J_per_mol_K": 374, "wavenumbers_cm⁻¹_(imaginary_as_negative)": "47 124 209 211 242 334 335 418 567 593 650 766 772 782 825 845 865 904 964 1018 1034 1039 1045 1065 1206 1230 1256 1305 1359 1360 1381 1410 1436 1445 1455 1482 2936 2945 2969 3014 3016 3123 3125 3137 3150"}}]}, "run_times": ["search over shapes, conformers and spins, with the learned potential OrbMol-v2, 6 runs (2 to 17 atoms): 10 to 68 s each on 4 vCPUs (AMD EPYC, Intel Xeon).", "rev-vdW-DF2 relaxations and vibrations in plane waves, in the DFT code (17 atoms): 1,205 s on 8 vCPUs (AMD EPYC).", "single points in four functionals in plane waves, in the DFT code, 10 runs (1 to 17 atoms): 66 to 881 s each on 8 vCPUs (AMD EPYC).", "PBE0-D3(BJ) relaxations and vibrations, in the DFT code, 2 runs (16 to 17 atoms): 66 to 83 s each on 8 vCPUs (AMD EPYC).", "single points in four functionals, with PBE0's charges and bond orders, in the DFT code, 4 runs (16 to 17 atoms): 60 to 151 s each on 8 vCPUs (AMD EPYC).", "survey of the ways to fall apart, with the learned potential OrbMol-v2 (17 atoms): 92 s on 4 vCPUs (AMD EPYC).", "CCSD(T) in a triple-zeta basis, and MP2 in a quadruple-zeta one, in the DFT code, 6 runs (12 to 17 atoms): 19 to 427 s each on 16 vCPUs (AMD EPYC).", "PBE0-D3(BJ) relaxations and vibrations, in the DFT code, 5 runs (1 to 15 atoms): 8 to 44 s each on 4 vCPUs (AMD EPYC).", "single points in four functionals, with PBE0's charges and bond orders, in the DFT code, 5 runs (1 to 15 atoms): 9 to 56 s each on 4 vCPUs (AMD EPYC).", "CCSD(T) in a triple-zeta basis, and MP2 in a quadruple-zeta one, in the DFT code, 3 runs (1 to 5 atoms): 4 to 7 s each on 4 vCPUs (AMD EPYC).", "search for a saddle point, with the learned potential OrbMol-v2, 2 runs (17 atoms): 186 to 209 s each on 4 vCPUs (AMD EPYC).", "PBE0-D3(BJ) saddle search and vibrations, in the DFT code, 2 runs (17 atoms): 310 to 337 s each on 8 vCPUs (AMD EPYC)."]}